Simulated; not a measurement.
{"film": "amorphous In–Zn oxide (In:Zn = 1:3)", "defect": "one added H", "series": "Added H atoms in amorphous In–Zn oxide (In:Zn = 1:3), from site to site", "method": "Plane-wave PAW DFT in our DFT code, at the one k-point (¼, ¼, ¼) and at the film's own fixed lattice. r²SCAN found the structures, with the middle of a smooth cutoff at 330 eV in the searches and then at 540 eV. HSE06, DD-PBE0 and HISS are single points at those structures, at 510 eV. DD-PBE0 has 1/ε∞ = 0.252 of exact exchange, by the film's calculated ε∞, and HISS is a double range-separated hybrid. An even number of electrons was relaxed without spin, and then tested for a lower magnetic state in r²SCAN, but in the hybrids only at saddles with a narrow gap. \"HSE06, relaxed\" is no single point, but has each structure converged again in HSE06. At each charge DFT relaxed starting structures about the site, and for a full shell that stayed there a learned potential proposed more. The lowest form at the site was taken, which needn't be the lowest in the cell. Where hops were searched, it then settled, step by step, into any lower minimum that it reaches with its electrons kept, either over less than 0.2 eV or, if that minimum is no hop away, by a way no higher than its lowest hop. Values are for the settled form unless they say otherwise. H was searched throughout one sphere, of radius 3.5 Å about an O, so its forms lie at different places. At +1 it's a hydroxyl. At −1 it was searched as H⁻ on metal, and separately as a hydroxyl beside two electrons that metals trap within 4.2 Å of the H, and a level takes the lower of those in each method unless it says otherwise. That second search mostly began by drawing two metals together as the O between them made way. It had no learned potential, hops or settling, so how fast its form arises is unknown, and charge 0 wasn't started from it. A hop moves an O or H by over 1.5 Å to another site, or changes what an H is bonded to. It keeps any trapped electrons at every minimum and saddle on its way, and in r²SCAN has a barrier back of at least 0.15 eV. Its barrier is r²SCAN's highest saddle over the start, with no zero-point energy or correction for images. Where it has several, those within 0.1 eV of that one were tested too, and some lower ones, as where its prefactor is large. Its rate adds the waiting time over any of them that lengthens the wait by a quarter or more in some method. An untested one may still be the slowest. A rate is along that one way, and counts no time in any minimum but the start. A hop's end may fall further. A single hop may be undone, so these aren't the activation energies of diffusion. Climbing-image nudged elastic bands (NEBs) ran towards the likeliest neighbouring minima. A saddle was sought at each hump, and any that converged was relaxed down both sides, until saddles, or NEBs with no hump, joined the two ends, or a few rounds had run. The lowest hops found are given, with each sort of end in turn. Rates are from harmonic transition-state theory with quantum modes and no thermal expansion, times Skodje and Truhlar's tunnelling factor for a parabolic barrier. A prefactor is one saddle's rate divided by exp(−barrier/kT), so it includes the zero-point energy, which the barrier leaves out. Every method's rate has r²SCAN's prefactor, in which any other mode within 15 cm⁻¹ of zero counts as 15. The modes are the whole cell's, at the lower cutoff. Structures and charges are r²SCAN's. In, Ga and Zn count as bonded to O within 2.65, 2.35 and 2.5 Å, and to H within 2.45, 2.2 and 2.25. A bond to O is broken or made if it passes that by 0.15 Å on both sides. Coordinates are in Å from the O, the vacant site, the H or the middle of two H.", "film's_making": "The film is modelled by 7 cubic, periodic and stoichiometric cells of 153 atoms, with no surface and no hydrogen of their own. A learned potential cooled each from a melt, at 30 K/ps from 1,900 to 700 K, at no pressure. Most compositions were cooled more slowly, but those like this one then tend to crystallise. 3 more of this film's cells were dropped for beginning to crystallise. r²SCAN relaxed the cells to zero pressure, though a cube keeps a shear stress of about 1 GPa, and aged them: it put a vacancy (neutral, and +2) or a proton at each O, or a hydride beside each metal atom, relaxed, undid that and relaxed again, and kept any form that was over 0.04 eV lower with no O–O or metal–metal bond. A wider search can still find lower ones. A sputtered or ALD film isn't made so, and its structure may differ.", "known_errors": "At 34 sites r²SCAN's search was repeated with twice the effort and another seed. Of their 50 lowest barriers, 37 stayed within 0.05 eV. The rest moved by a median of 24%, and three several-fold, mostly as the defect began in another form. At the full cutoff and with opposite finite differences, 12 hops' r²SCAN prefactors moved by 0.08 of a decade (root mean square; 20%), but the harmonic approximation itself wasn't tested. Converged again in cells eight times as large, in r²SCAN at the lower cutoff, 61 barriers moved by 0.10 eV (root mean square; 12% of their mean), and most where the defect rearranges the film widely. Nine more had saddles whose filled level lay over r²SCAN's conduction edge or within 0.3 eV of it, and at least four of those ionised. Even with their electrons kept at the defect, the nine fell by 25% on average (17% in HSE06 at those structures), and two by over 75%. At the same structures, 31 r²SCAN barriers differed in VASP by 0.05 eV (root mean square; 6%). Against the RPA at the same structures, 36 barriers of defects with H were on average 12% lower in r²SCAN, and 7 to 8% in HSE06 and DD-PBE0, while HISS's scattered by 12%. For 24 of bare vacancies, the root mean square difference was 5% in HSE06 and DD-PBE0, 10% in r²SCAN and 14% in HISS. ", "lab_check": "We found no measurement of single hops in a film, or of H⁻'s, so only H⁺'s long-range diffusion was tested. For H⁺ in crystalline In₂O₃, HSE06's diffusivity at 450 °C was 6 times the measured one, within our bar of 30 times, but its activation energy was 44% (0.21 eV) too high, which misses our bar of 25%. In amorphous InGaZnO₄, HSE06's diffusivity (a geometric mean of eight cells) was off from four measured ones by a factor of 12 (from the logarithms' root mean square), within the bar of 30, being about 12 times too low at 100 °C and 19 times too high at 400. Its activation energy was 54% (0.44 eV) over the slope through those four, which misses the bar of 25%, and the other methods' were 46 to 68% over. The search was widened after the first comparison, in which HSE06 had a factor of 14 and 61%. The four are from one study, by way of a later paper's figure, of films rich in H whose ratio we took to be 1:1:1, and don't lie on one line: deuterium's slope up to 200 °C is 0.89 eV, and H's from 300 °C is 1.29. In crystalline ZnO, where we set no bar as measured slopes disagree, HSE06's diffusivity at 300 °C was about 85 times two measured ones, which traps may lower. Models of films' anneals and transistors' drift that were built on like calculations have missed their tests against measurements.", "cell": {"atoms": "In18 Zn54 O81", "side_Å": 12.46, "film's_density_g/cm³": 6.03}, "site": "cell 6, site 74, an O that was chosen at random, apart from its cell's others", "charges": [{"charge": "+1", "start": {"hydrogen_is": "a hydroxyl", "hydrogen": [{"nearest_O_Å": 0.99, "next_O_Å": 1.84, "between_those_O_Å": 2.81, "nearest_O's_metals": "Zn at 2.02 Å (4 O), Zn at 2.06 Å (4 O), In at 2.20 Å (5 O)", "Bader_charge_e": 0.6}]}, "search": "31 relaxations at neighbouring places, 28 NEBs and 40 saddles", "hops": [{"hop": "the proton moves to another O", "saddles_on_the_way": 2, "at_the_highest": "H turns on its O", "H_moves_Å": [3.0], "film's_change": {"furthest_move": "Zn by 1.13 Å", "move_over_0.5_Å": "1 Zn and 1 O", "bonds_broken": "1 Zn–O", "bonds_made": "1 Zn–O"}, "saddle": {"its_unstable_mode_moves_most": "H", "hydrogen": [{"nearest_O_Å": 0.982, "next_O_Å": 1.87, "between_those_O_Å": 2.69, "nearest_O's_metals": "Zn at 2.06 Å (4 O), Zn at 2.07 Å (4 O), In at 2.26 Å (5 O)", "Bader_charge_e": 0.59}], "atoms_within_3.5_Å_of_the_moving_H_xyz": "H 0.00 0.00 0.00; O -0.68 0.57 -0.42; O 1.82 -0.41 -0.18; Zn -1.14 1.04 1.54; In 0.69 -0.09 -2.09; O -0.20 -0.49 2.50; Zn 1.70 -0.36 1.94; Zn -1.98 1.08 -1.94; Zn -0.59 -2.89 -0.44; O -0.02 2.63 1.46; O -0.08 -2.04 -2.27; O -2.26 -2.25 0.29; Zn 2.87 1.20 -0.82", "imaginary_wavenumber_cm⁻¹": 316}, "end": {"hydrogen_is": "a hydroxyl", "hydrogen": [{"nearest_O_Å": 0.993, "next_O_Å": 1.7, "between_those_O_Å": 2.67, "nearest_O's_metals": "Zn at 1.97 Å (4 O), Zn at 2.04 Å (4 O), Zn at 2.22 Å (4 O)", "Bader_charge_e": 0.61}]}, "end_over_the_start_eV": {"r²SCAN": 0.18, "HSE06": 0.14, "DD-PBE0": 0.14, "HISS": 0.09, "HSE06, relaxed": 0.14}, "barrier_eV": {"r²SCAN": 0.67, "HSE06": 0.68, "DD-PBE0": 0.68, "HISS": 0.7, "HSE06, relaxed": 0.68}, "barrier's_range_across_methods": {"eV": 0.03, "percent_of_their_mean": 4}, "repeats": [{"method": "Exact exchange with RPA correlation in our DFT code, on r²SCAN's orbitals, with a screening cutoff of 200 eV and at the same k-point and structures. The program warns of so coarse a mesh, but in one InGaZnO₄ cell a 2×2×2 one moved a level and two barriers by under 0.01 eV (about 1% of a barrier).", "barrier_eV": 0.66}], "zero-point_change_eV": -0.05, "other_saddles_that_slow_it": [{"over_r²SCAN's_highest_eV": {"r²SCAN": -0.1, "HSE06": -0.1, "DD-PBE0": -0.1, "HISS": -0.1}, "imaginary_wavenumber_cm⁻¹": 100, "zero-point_change_eV": -0.03, "prefactor_THz": {"100 °C": 13.0, "250 °C": 11.0, "400 °C": 9.7}}], "rates": {"100 °C": {"prefactor_THz": 49.0, "log10_of_the_rate_per_second": {"r²SCAN": 4.5, "HSE06": 4.5, "DD-PBE0": 4.5, "HISS": 4.2, "HSE06, relaxed": 4.4}, "range_in_decades": 0.4, "H's_rate_over_D's": 1.5}, "250 °C": {"prefactor_THz": 41.0, "log10_of_the_rate_per_second": {"r²SCAN": 7.0, "HSE06": 6.9, "DD-PBE0": 6.9, "HISS": 6.7, "HSE06, relaxed": 6.9}, "range_in_decades": 0.3, "H's_rate_over_D's": 1.3}, "400 °C": {"prefactor_THz": 38.0, "log10_of_the_rate_per_second": {"r²SCAN": 8.3, "HSE06": 8.3, "DD-PBE0": 8.3, "HISS": 8.1, "HSE06, relaxed": 8.2}, "range_in_decades": 0.2, "H's_rate_over_D's": 1.3}}, "notes": ["Its rates, and H's over D's (in r²SCAN), count the other saddle given too, while the barrier and the prefactor beside them are those of r²SCAN's highest alone. A height over it is from single points at both saddles, as the search left them, with spin tested only at a narrow gap. Relaxed HSE06 takes HSE06's."]}, {"hop": "the proton moves to another O", "saddles_on_the_way": 2, "H_moves_Å": [2.44], "film's_change": {"furthest_move": "O by 0.52 Å", "move_over_0.5_Å": "1 O"}, "saddle": {"its_unstable_mode_moves_most": "H", "hydrogen": [{"nearest_O_Å": 1.158, "next_O_Å": 1.3, "between_those_O_Å": 2.43, "nearest_O's_metals": "Zn at 2.01 Å (4 O), Zn at 2.01 Å (4 O), In at 2.18 Å (5 O)", "Bader_charge_e": 0.6}], "atoms_within_3.5_Å_of_the_moving_H_xyz": "H 0.00 0.00 0.00; O -1.04 0.35 -0.37; O 1.22 -0.44 0.06; In 0.09 -0.27 -2.12; Zn -1.58 0.75 1.53; Zn 1.19 -0.52 2.13; Zn 2.30 1.07 -0.69; O -0.72 -0.70 2.65; O -0.55 2.43 1.55; Zn -2.45 0.95 -1.68; O -0.63 -2.23 -2.18; Zn -1.13 -3.02 -0.32; O 1.41 2.71 -1.25; O 1.96 0.33 -2.66; Zn -0.16 3.40 -0.20", "imaginary_wavenumber_cm⁻¹": 727}, "end": {"hydrogen_is": "a hydroxyl", "hydrogen": [{"nearest_O_Å": 0.986, "next_O_Å": 1.75, "between_those_O_Å": 2.7, "nearest_O's_metals": "Zn at 2.03 Å (4 O), Zn at 2.08 Å (4 O), In at 2.52 Å (6 O)", "Bader_charge_e": 0.59}]}, "end_over_the_start_eV": {"r²SCAN": 0.42, "HSE06": 0.36, "DD-PBE0": 0.36, "HISS": 0.33, "HSE06, relaxed": 0.36}, "barrier_eV": {"r²SCAN": 0.75, "HSE06": 0.75, "DD-PBE0": 0.76, "HISS": 0.81, "HSE06, relaxed": 0.75}, "barrier's_range_across_methods": {"eV": 0.07, "percent_of_their_mean": 9}, "zero-point_change_eV": -0.15, "other_saddles_that_slow_it": [{"over_r²SCAN's_highest_eV": {"r²SCAN": -0.08, "HSE06": -0.07, "DD-PBE0": -0.08, "HISS": -0.12}, "imaginary_wavenumber_cm⁻¹": 316, "zero-point_change_eV": -0.05, "prefactor_THz": {"100 °C": 49.0, "250 °C": 41.0, "400 °C": 38.0}}], "rates": {"100 °C": {"prefactor_THz": 900.0, "log10_of_the_rate_per_second": {"r²SCAN": 4.4, "HSE06": 4.4, "DD-PBE0": 4.3, "HISS": 3.8, "HSE06, relaxed": 4.3}, "range_in_decades": 0.6, "H's_rate_over_D's": 2.6}, "250 °C": {"prefactor_THz": 260.0, "log10_of_the_rate_per_second": {"r²SCAN": 6.9, "HSE06": 6.8, "DD-PBE0": 6.8, "HISS": 6.4, "HSE06, relaxed": 6.8}, "range_in_decades": 0.5, "H's_rate_over_D's": 2.0}, "400 °C": {"prefactor_THz": 140.0, "log10_of_the_rate_per_second": {"r²SCAN": 8.2, "HSE06": 8.2, "DD-PBE0": 8.2, "HISS": 7.9, "HSE06, relaxed": 8.2}, "range_in_decades": 0.4, "H's_rate_over_D's": 1.8}}, "notes": ["Its rates, and H's over D's (in r²SCAN), count the other saddle given too, while the barrier and the prefactor beside them are those of r²SCAN's highest alone. A height over it is from single points at both saddles, as the search left them, with spin tested only at a narrow gap. Relaxed HSE06 takes HSE06's."]}, {"hop": "the proton moves to another O", "saddles_on_the_way": 2, "H_moves_Å": [4.79], "film's_change": {"furthest_move": "O by 0.77 Å", "move_over_0.5_Å": "2 O and 1 Zn", "bonds_broken": "2 Zn–O", "bonds_made": "1 Zn–O"}, "saddle": {"its_unstable_mode_moves_most": "H", "hydrogen": [{"nearest_O_Å": 1.25, "next_O_Å": 1.25, "between_those_O_Å": 2.5, "nearest_O's_metals": "Zn at 2.01 Å (4 O), Zn at 2.08 Å (4 O), Zn at 2.08 Å (4 O)", "Bader_charge_e": 0.59}], "atoms_within_3.5_Å_of_the_moving_H_xyz": "H 0.00 0.00 0.00; O 0.99 0.73 -0.21; O -0.98 -0.78 0.10; Zn -0.49 1.91 0.64; In 0.09 -2.05 -1.24; Zn 2.34 -0.76 -0.12; O -0.68 0.76 2.30; Zn -1.55 -0.98 2.03; O 1.36 -2.38 0.53; Zn -2.47 -0.70 -1.21; O -1.49 2.35 -1.03; O -1.10 -0.81 -2.71; Zn -1.00 1.25 -2.69; O 1.91 -1.40 -2.06; Zn 2.14 2.45 0.02", "imaginary_wavenumber_cm⁻¹": 1172}, "end": {"hydrogen_is": "a hydroxyl", "hydrogen": [{"nearest_O_Å": 0.975, "next_O_Å": 2.24, "between_those_O_Å": 3.09, "nearest_O's_metals": "Zn at 2.03 Å (4 O), Zn at 2.03 Å (4 O), Zn at 2.12 Å (4 O)", "Bader_charge_e": 0.57}]}, "end_over_the_start_eV": {"r²SCAN": 0.14, "HSE06": 0.15, "DD-PBE0": 0.14, "HISS": 0.12, "HSE06, relaxed": 0.15}, "barrier_eV": {"r²SCAN": 0.8, "HSE06": 0.81, "DD-PBE0": 0.82, "HISS": 0.9, "HSE06, relaxed": 0.82}, "barrier's_range_across_methods": {"eV": 0.11, "percent_of_their_mean": 13}, "zero-point_change_eV": -0.15, "other_saddles_that_slow_it": [{"over_r²SCAN's_highest_eV": {"r²SCAN": -0.12, "HSE06": -0.14, "DD-PBE0": -0.15, "HISS": -0.2}, "imaginary_wavenumber_cm⁻¹": 316, "zero-point_change_eV": -0.05, "prefactor_THz": {"100 °C": 49.0, "250 °C": 41.0, "400 °C": 38.0}}], "rates": {"100 °C": {"prefactor_THz": 1000.0, "log10_of_the_rate_per_second": {"r²SCAN": 4.1, "HSE06": 3.9, "DD-PBE0": 3.8, "HISS": 2.8, "HSE06, relaxed": 3.8}, "range_in_decades": 1.3, "H's_rate_over_D's": 5.2}, "250 °C": {"prefactor_THz": 190.0, "log10_of_the_rate_per_second": {"r²SCAN": 6.5, "HSE06": 6.4, "DD-PBE0": 6.3, "HISS": 5.6, "HSE06, relaxed": 6.3}, "range_in_decades": 0.9, "H's_rate_over_D's": 3.0}, "400 °C": {"prefactor_THz": 91.0, "log10_of_the_rate_per_second": {"r²SCAN": 7.9, "HSE06": 7.8, "DD-PBE0": 7.7, "HISS": 7.2, "HSE06, relaxed": 7.7}, "range_in_decades": 0.7, "H's_rate_over_D's": 2.3}}, "notes": ["Its rates, and H's over D's (in r²SCAN), count the other saddle given too, while the barrier and the prefactor beside them are those of r²SCAN's highest alone. A height over it is from single points at both saddles, as the search left them, with spin tested only at a narrow gap. Relaxed HSE06 takes HSE06's."]}], "notes": ["It also shifts to and from a neighbouring place, over less than 0.2 eV and with too low a barrier back to count as a hop."]}, {"charge": "−1", "start": {"hydrogen_is": "H on metal", "hydrogen": [{"nearest_O_Å": 2.608, "its_metals": "Zn at 1.56 Å (3 O)", "Bader_charge_e": -0.39}]}, "search": "43 relaxations at neighbouring places, 26 NEBs and 28 saddles", "ionising": "It can give electrons to the conduction band, as it becomes a hydroxyl. In r²SCAN the lowest such way found has its top 0.89 eV over the start. That is only an upper bound, and has no rate, since the band lies well over its true edge at this k-point.", "hops": [{"hop": "H moves among the metals", "saddles_on_the_way": 2, "at_the_highest": "a rearrangement on the way", "H_moves_Å": [2.19], "film's_change": {"furthest_move": "O by 1.19 Å", "move_over_0.5_Å": "3 O, 2 Zn and 1 In", "bonds_broken": "1 In–O and 2 Zn–O", "bonds_made": "5 Zn–O"}, "saddle": {"its_unstable_mode_moves_most": "Zn", "hydrogen": [{"nearest_O_Å": 2.59, "its_metals": "Zn at 1.65 Å (3 O), In at 2.06 Å (4 O)", "Bader_charge_e": -0.42}], "moving_O's_metals": "Zn at 1.99 Å (4 O), Zn at 1.99 Å (4 O), In at 2.22 Å (6 O)", "atoms_within_3.5_Å_of_the_moving_O_xyz": "O 0.00 0.00 0.00; Zn 1.84 0.72 -0.23; Zn -0.81 1.74 -0.55; In -1.97 -0.87 0.55; Zn -0.36 -1.48 -2.05; In 1.36 -2.28 0.61; O -2.55 1.22 0.41; H 1.27 0.99 2.46; O -0.77 -2.73 0.80; O -2.18 -1.28 -1.53; Zn -0.26 0.65 2.95; O 2.90 -0.94 0.08; O 1.25 -2.31 -1.59; O 2.16 0.56 -2.20; O -0.44 2.05 -2.45; O -1.65 -0.72 2.68", "imaginary_wavenumber_cm⁻¹": 82}, "end": {"hydrogen_is": "H on metal", "hydrogen": [{"nearest_O_Å": 2.57, "its_metals": "In at 1.77 Å (4 O)", "Bader_charge_e": -0.39}]}, "end_over_the_start_eV": {"r²SCAN": -0.02, "HSE06": -0.12, "DD-PBE0": -0.11, "HISS": -0.09, "HSE06, relaxed": -0.12}, "barrier_eV": {"r²SCAN": 0.26, "HSE06": 0.23, "DD-PBE0": 0.23, "HISS": 0.21, "HSE06, relaxed": 0.22}, "barrier's_range_across_methods": {"eV": 0.05, "percent_of_their_mean": 24}, "repeats": [{"method": "Exact exchange with RPA correlation in our DFT code, on r²SCAN's orbitals, with a screening cutoff of 200 eV and at the same k-point and structures. The program warns of so coarse a mesh, but in one InGaZnO₄ cell a 2×2×2 one moved a level and two barriers by under 0.01 eV (about 1% of a barrier).", "barrier_eV": 0.29}], "zero-point_change_eV": 0.02, "other_saddles_that_slow_it": [{"over_r²SCAN's_highest_eV": {"r²SCAN": -0.02, "HSE06": -0.01, "DD-PBE0": -0.01, "HISS": 0.0}, "imaginary_wavenumber_cm⁻¹": 62, "zero-point_change_eV": 0.01, "prefactor_THz": {"100 °C": 2.5, "250 °C": 2.6, "400 °C": 2.7}}], "rates": {"100 °C": {"prefactor_THz": 1.7, "log10_of_the_rate_per_second": {"r²SCAN": 8.5, "HSE06": 9.0, "DD-PBE0": 9.0, "HISS": 9.2, "HSE06, relaxed": 9.0}, "range_in_decades": 0.6, "H's_rate_over_D's": 1.0}, "250 °C": {"prefactor_THz": 1.8, "log10_of_the_rate_per_second": {"r²SCAN": 9.6, "HSE06": 9.9, "DD-PBE0": 9.9, "HISS": 10.0, "HSE06, relaxed": 9.9}, "range_in_decades": 0.5, "H's_rate_over_D's": 1.0}, "400 °C": {"prefactor_THz": 1.8, "log10_of_the_rate_per_second": {"r²SCAN": 10.1, "HSE06": 10.4, "DD-PBE0": 10.4, "HISS": 10.5, "HSE06, relaxed": 10.4}, "range_in_decades": 0.3, "H's_rate_over_D's": 1.0}}, "notes": ["Its rates, and H's over D's (in r²SCAN), count the other saddle given too, while the barrier and the prefactor beside them are those of r²SCAN's highest alone. A height over it is from single points at both saddles, as the search left them, with spin tested only at a narrow gap. Relaxed HSE06 takes HSE06's."]}, {"hop": "H moves among the metals", "saddles_on_the_way": 3, "H_moves_Å": [2.32], "film's_change": {"furthest_move": "O by 1.79 Å", "move_over_0.5_Å": "6 O, 1 In and 4 Zn", "bonds_broken": "1 In–O and 5 Zn–O", "bonds_made": "1 In–O and 6 Zn–O"}, "saddle": {"its_unstable_mode_moves_most": "O", "hydrogen": [{"nearest_O_Å": 2.46, "its_metals": "Zn at 1.73 Å (3 O), Zn at 1.79 Å (3 O)", "Bader_charge_e": -0.45}], "moving_O's_metals": "Zn at 1.87 Å (4 O), Zn at 1.87 Å (4 O), Zn at 1.95 Å (3 O)", "atoms_within_3.5_Å_of_the_moving_O_xyz": "O 0.00 0.00 0.00; Zn 0.88 0.89 -1.39; Zn -0.70 1.10 1.35; Zn -0.43 -1.85 0.44; H 0.51 -1.53 1.93; O -0.36 -2.50 -1.35; O -1.99 2.10 0.13; Zn 1.83 -0.48 2.27; Zn -2.03 1.38 -1.66; O -0.35 1.58 -2.82; O 1.81 2.65 -0.82; O -1.71 0.31 2.83; O 0.32 2.77 1.80; O 2.49 0.07 -2.27; O 2.94 0.96 1.50; Zn -1.51 -1.70 -2.66", "imaginary_wavenumber_cm⁻¹": 115}, "end": {"hydrogen_is": "H on metal", "hydrogen": [{"nearest_O_Å": 2.596, "its_metals": "Zn at 1.69 Å (3 O), Zn at 1.75 Å (4 O)", "Bader_charge_e": -0.44}]}, "end_over_the_start_eV": {"r²SCAN": 0.17, "HSE06": 0.06, "DD-PBE0": 0.07, "HISS": 0.08, "HSE06, relaxed": 0.06}, "barrier_eV": {"r²SCAN": 0.73, "HSE06": 0.66, "DD-PBE0": 0.67, "HISS": 0.74, "HSE06, relaxed": 0.66}, "barrier's_range_across_methods": {"eV": 0.08, "percent_of_their_mean": 11}, "zero-point_change_eV": -0.02, "rates": {"100 °C": {"prefactor_THz": 10.0, "log10_of_the_rate_per_second": {"r²SCAN": 3.1, "HSE06": 4.1, "DD-PBE0": 4.0, "HISS": 3.0, "HSE06, relaxed": 4.1}, "range_in_decades": 1.1, "H's_rate_over_D's": 1.1}, "250 °C": {"prefactor_THz": 9.4, "log10_of_the_rate_per_second": {"r²SCAN": 5.9, "HSE06": 6.6, "DD-PBE0": 6.5, "HISS": 5.9, "HSE06, relaxed": 6.6}, "range_in_decades": 0.8, "H's_rate_over_D's": 1.1}, "400 °C": {"prefactor_THz": 9.0, "log10_of_the_rate_per_second": {"r²SCAN": 7.5, "HSE06": 8.0, "DD-PBE0": 7.9, "HISS": 7.4, "HSE06, relaxed": 8.0}, "range_in_decades": 0.6, "H's_rate_over_D's": 1.1}}}]}], "note_on_the_runs": "A run of rough relaxations has up to four, with the time of all and the steps of the longest.", "run_times": ["rough r²SCAN relaxations of a search, in our DFT code, 20 runs (154 atoms): 137 to 388 s each on 8 vCPUs (AMD EPYC, Intel Xeon).", "rough r²SCAN bands, with their saddles and descents, in our DFT code, 54 runs (154 atoms): 207 to 2,000 s each on 8 vCPUs (AMD EPYC, Intel Xeon).", "r²SCAN saddle search and single point, in our DFT code, 6 runs (154 atoms): 171 to 305 s each on 8 vCPUs (AMD EPYC).", "single points in HSE06, DD-PBE0, HISS, with the search for lower states, in our DFT code, 10 runs (154 atoms): 33 to 43 s each on one H200.", "HSE06 saddle search and single point, in our DFT code, 5 runs (154 atoms): 20 to 25 s each on one H200.", "r²SCAN relaxation and single point, in our DFT code, 5 runs (154 atoms): 175 to 258 s each on 8 vCPUs (AMD EPYC).", "HSE06 relaxation and single point, in our DFT code, 5 runs (154 atoms): 17 to 19 s each on one H200.", "the whole cell's rough r²SCAN force constants, by finite differences, in our DFT code, 7 runs (154 atoms): 130 to 160 s each on one H200.", "single point with r²SCAN, then the RPA, in our DFT code, 4 runs (154 atoms): 68 to 76 s each on one H200.", "the whole cell's rough r²SCAN force constants, by finite differences, in our DFT code, 2 runs (154 atoms): 144 to 193 s each on one H100.", "single points in r²SCAN, HSE06, DD-PBE0, HISS, with the search for lower states, in our DFT code, 6 runs (154 atoms): 36 to 54 s each on one H100."]}